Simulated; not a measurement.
{"formula": "AgHfGe2O7", "space_group": "C2", "property": "magnetic ground state among collinear orders", "method": {"name": "r²SCAN", "program": "dft", "known_error": "On insulators without a U in our tests, it told rightly whether a magnet has a net moment or is an antiferromagnet in 124 of 135, missed measured ordered moments by 0.4 μB on average, and gave an order to 9 of 22 that really have none. Its competing phases and elements may have used one too. Put on one zero, their energies agreed within 0.13 meV per atom in nine of ten, but about one magnetic run in fifty ended in another state."}, "notes": ["The moments are spins alone, and a site's is that within a sphere whose radius is about 0.4 of its atom's shortest bond.", "A label such as O2 counts that element's sites, in the structure's order.", "The values with spin–orbit coupling rest on a further run, with no atom moved and the spins started along c. All the others leave it out."], "caution": "Some of these results are doubtful; see the notes after them.", "structure": {"cell": {"a": 6.938, "b": 8.704, "c": 4.951, "beta": 103.75}, "sites": [["Ag", "2a", 0, 0, 0], ["Hf", "2a", 0, 0.6175, 0], ["Ge", "4c", 0.2094, 0.2885, 0.4142], ["O", "2b", 0, 0.2089, 0.5], ["O", "4c", 0.107, 0.8026, 0.2749], ["O", "4c", 0.164, 0.4654, 0.2548], ["O", "4c", 0.2449, 0.6479, 0.8193]], "relaxed_in": "r²SCAN", "starting_structure": "a calculated one from the Open Quantum Materials Database"}, "values": {"magnetic_order": "antiferromagnetic", "kind_of_order_is_decided_in_this_method": true, "net_moment_μB_per_formula_unit": 0.0, "site_moments_μB": {"Ag": [0.47, -0.47], "O2": [0.08, -0.08], "O4": [0.09, -0.09]}, "with_spin_orbit": {"sizes_of_spin_moments_μB": {"Ag": 0.46}}, "without_it_on_the_same_k_points": {"sizes_of_spin_moments_μB": {"Ag": 0.47}}, "list_of_orders": [{"order": "the ground state's order (spins opposed in none of the Ag–Ag pairs at 4.95 Å and all at 5.57 Å)", "energy_meV_per_magnetic_atom": -6.5}, {"order": "spins opposed in all of the Ag–Ag pairs at 4.95 Å and none at 5.57 Å", "energy_meV_per_magnetic_atom": -4.6}, {"order": "spins opposed in all of the Ag–Ag pairs at 4.95 Å and half at 5.57 Å", "energy_meV_per_magnetic_atom": -3.9}, {"order": "spins opposed in none of the Ag–Ag pairs at 4.95 Å and half at 5.57 Å", "energy_meV_per_magnetic_atom": -3.6}, {"order": "parallel spins", "energy_meV_per_magnetic_atom": 0}]}, "ground_state": {"method": "r²SCAN", "program": "dft", "energy_above_hull_meV_per_atom": 65}, "notes_on_the_results": {"notes": ["By their coarse meshes of k-points, the list's energies can be several meV off.", "Spins are parallel out to 4.95 Å, and opposed in all of the Ag–Ag pairs at 5.57 Å and in all at 6.88 Å. The spins form alternating (010) layers, 4.4 Å apart.", "This is the lowest state found from seven collinear starts. The list's distances and energies, per Ag, are from rougher runs with fewer k-points, on the structure relaxed from parallel spins. With the full k-points, and relaxed only where that promised a gain, this state lies 6.5 meV per Ag below parallel spins. Relaxing this order promised next to no gain, so its structure is the one to which the parallel start relaxed. The list leaves out further states, from −2.2 up.", "Without a U, the gap in r²SCAN of a compound with moments on an open d shell can be several times too narrow."]}}